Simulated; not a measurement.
{"formula": "TaS2", "space_group": "R-3m", "property": "magnetic ground state among collinear orders", "method": {"name": "r²SCAN+rVV10", "program": "dft", "known_error": "On metals with no moment on V to Ni or in an f shell in our tests, it told rightly whether a magnet has a net moment or is an antiferromagnet in 4 of 7, gave moments to 7 of 18 that have no magnetic order, and made weak magnets' moments several times too large. Its competing phases and elements may have used one too. Put on one zero, their energies agreed within 0.13 meV per atom in nine of ten, but about one magnetic run in fifty ended in another state."}, "notes": ["The values leave out spin–orbit coupling."], "structure": {"cell": {"a": 3.364, "c": 18.243}, "sites": [["Ta", "3a", 0, 0, 0], ["S", "6c", 0, 0, 0.25]], "relaxed_in": "r²SCAN+rVV10", "starting_structure": "a calculated one from the Materials Project"}, "values": {"magnetic_order": "none", "kind_of_order_is_decided_in_this_method": true, "net_moment_μB_per_formula_unit": 0.0}, "ground_state": {"method": "r²SCAN+rVV10", "program": "dft", "energy_above_hull_meV_per_atom": 28}, "notes_on_the_results": {"notes": ["The crystal lies 28 meV per atom above another structure of this formula, a measured one (COD 9007815) in space group P6_3/mmc.", "No lower state came from starting with parallel or opposed spins. The first, coarse run had moments, which died in the relaxation."]}}